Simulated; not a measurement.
{"formula": "HfZrBiAs", "space_group": "P-3m1", "property": "plasma frequency and Fermi velocity", "method": {"name": "r²SCAN", "program": "The DFT code and BoltzTraP2 26.3.1", "known_error": "In our tests on 28 metals, its plasma frequencies missed the measured ones by 13% in the median and were mostly too high, most of all in the magnets Fe and FeSn, at 1.7 and 2.6 times the measured."}, "notes": ["BoltzTraP2 interpolated the bands from 2459 irreducible k-points. The sums over the Fermi surface are at 300 K, without spin–orbit coupling. The plasma frequency is Drude's, unscreened. All electrons are taken to have one mean free path λ, which isn't calculated. Correlations that make electrons heavier are left out."], "values": {"plasma_frequency_eV": 2.31, "rms_fermi_velocity_1e5_m_per_s": 4.18, "resistivity_times_mean_free_path_1e-16_ohm_m2": 43.1, "lowest_plasma_frequency_eV": 2.02, "highest_plasma_frequency_eV": 2.44, "resistivity_times_mean_free_path_along_best_axis_1e-16_ohm_m2": 38.1, "resistivity_times_mean_free_path_along_worst_axis_1e-16_ohm_m2": 58.5}, "structure": {"cell": {"a": 3.951, "c": 13.474}, "sites": [["Hf", "2d", "1/3", "2/3", 0.1023], ["Zr", "2d", "1/3", "2/3", 0.3957], ["Bi", "2d", "1/3", "2/3", 0.7528], ["As", "1a", 0, 0, 0], ["As", "1b", 0, 0, 0.5]], "relaxed_in": "r²SCAN", "starting_structure": "a calculated one from the Open Quantum Materials Database"}, "ground_state": {"method": "r²SCAN", "program": "dft", "energy_above_hull_meV_per_atom": 1, "magnetic_order": "none"}, "notes_on_the_results": {"notes": ["The plasma frequency is 2.44 eV in the ab plane and 2.02 along c, with a root mean square of 2.31. On their own k-mesh, these sums have 0.27 states per eV and atom at the Fermi level.", "The resistivity times λ is 38.1 × 10⁻¹⁶ Ω m² in the ab plane and 58.5 along c, with a harmonic mean of 43.1."]}, "run_times": {"this_property": ["r²SCAN single point with band energies (8 atoms, 300 k-points, bands at 69 k-points): 30 s on 4 vCPUs (Intel Xeon).", "r²SCAN single point with band energies, 9 runs (8 atoms, 300 k-points): from 7 s (bands at 147 k-points) to 48 s (bands at 1,230 k-points) on 16 vCPUs, summing to 3.9 min.", "BoltzTraP2, band interpolation and Boltzmann transport, 5 runs (8 atoms): from 4 s (7 bands, 356 irreducible k-points) to 36 s (7 bands, 2,459 irreducible k-points) on 4 vCPUs, summing to 59 s.", "Together these used 69 vCPU-minutes."]}}